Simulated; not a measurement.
{"formula": "Zr2RuAl3", "space_group": "R-3m", "property": "orbital make-up of the electronic states", "method": {"name": "r²SCAN, with Löwdin's projections of the states", "program": "our DFT code", "known_error": "In our tests on 61 crystals, our DFT code and VASP agreed within 0.05 eV on a centre and 1 point on a share nine times in ten, but another choice of orbitals often changes a share by 10 to 60% of itself, and typically moves a centre by 0.1 eV, or by 0.3 for an early metal's d and 0.7 for a metal's p."}, "notes": ["Our DFT code projects the states on free atoms' orbitals, made orthogonal by Löwdin's method, and our own script averages over energy, so counts and shares are approximate.", "A shell's centre is the mean energy of the middle 80% of its filled states, over all its element's atoms, and its marks are the means around their 10% and 90% points. Its count includes its share of the bonds, so a formally empty shell has one too.", "Energies are from the Fermi level, and states are counted down to −12 eV, or −17 for Zr 4d and Al 3p. A shell may have gaps between its marks, so its centre is a mean and needn't be a level. Weight in a distant band can pull a mark far out, and the centre too.", "Densities of states are of both spins, and are converged to about 5%, except beside narrow peaks and in dips. Those at the Fermi level are averaged over about 0.1 eV, so beside a steep edge they take in its tail.", "The rest of the states lies in shells that aren't named, such as most elements' outer s, or in no orbital, as between the atoms. Most metals' empty p shells aren't projected on, so their neighbours' counts and shares take in part of that weight."], "caution": "The crystal's structure or ground state is in some doubt; see the notes after the results.", "values": {"filled_shells": {"Zr 4d": {"electrons_per_atom": 3.0, "centre_eV": -1.72, "lower_mark_eV": -4.6, "upper_mark_eV": -0.2}, "Ru 4d": {"electrons_per_atom": 7.5, "centre_eV": -2.31, "lower_mark_eV": -4.1, "upper_mark_eV": -0.6}, "Al 3p": {"electrons_per_atom": 2.3, "centre_eV": -3.2, "lower_mark_eV": -6.9, "upper_mark_eV": -0.7}}, "states_at_the_fermi_level_per_eV_per_atom": 0.84, "mean_states_per_eV_per_atom_in_ranges_from_the_fermi_level": {"−1.5 to 0 eV": 0.75, "−0.3 to 0 eV": 0.94, "0 to 0.3 eV": 0.6, "0 to 1.5 eV": 0.57}, "shares_at_the_fermi_level_percent": {"Zr 4d": 57, "Al 3p": 17, "Ru 4d": 16, "the rest": 9}, "states_at_the_fermi_level_per_eV_per_atom_of_its_element": {"Zr 4d": 1.45, "Ru 4d": 0.82, "Al 3p": 0.29}}, "structure": {"cell": {"a": 5.276, "c": 12.753}, "sites": [["Zr", "6c", 0, 0, 0.3712], ["Ru", "3a", 0, 0, 0], ["Al", "9d", 0.5, 0, 0.5]], "relaxed_in": "r²SCAN", "starting_structure": "a calculated one from the Alexandria database"}, "ground_state": {"method": "r²SCAN", "program": "our DFT code", "energy_above_hull_meV_per_atom": 24, "magnetic_order": "none", "kind_of_order_is_decided_in_this_method": false}, "notes_on_the_results": {"notes": ["Within 1.5 eV of the Fermi level the density of states, per eV and atom and averaged over about 0.1 eV, is highest (0.98) at −0.10 eV. Within 1.5 eV of the Fermi level it is lowest (0.40) at the upper end of that range.", "The remaining notes are on the crystal's structure and ground state.", "Another structure of this formula, one from OQMD in space group P6_3/mmc, lies 20 meV per atom below the crystal.", "The magnetic order is undecided, since the lowest states are too close to rank with confidence."]}, "run_times": {"this_property": ["Our DFT code, r²SCAN single point with density of states (6 atoms, 8×8×8 k-mesh, 15×15×15 k-mesh for the density of states): 10 s on 16 vCPUs (AMD EPYC)."]}}